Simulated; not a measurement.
{"formula": "Sr3ScP3", "space_group": "P2_1/c", "property": "point defect", "of": {"defect": "La on Sr's site", "site": ["Sr", "4e", 0.4008, 0.2336, 0.9201]}, "method": {"name": "r²SCAN+rVV10 supercell at one k-point, searched from several starting structures in PBEsol, corrected for its size, and set against HSE06's band edges", "program": "VASP 6.6.1, with our DFT code for the band edges and the permittivity, our DFT code for the search for higher spins, and pydefect 0.10.1 for the correction"}, "notes": ["Only the nearest neighbours are listed, so longer bonds may be left out.", "The remaining notes are on the crystal's structure and ground state.", "The gap in r²SCAN+rVV10 is typically 20 to 30% too narrow, by our tests."], "caution": "Some of these results are doubtful; see the notes after them.", "structure": {"cell": {"a": 8.717, "b": 7.664, "c": 12.157, "beta": 96.72}, "sites": [["Sr", "4e", 0.0901, 0.1666, 0.1269], ["Sr", "4e", 0.3125, 0.7356, 0.79], ["Sr", "4e", 0.4008, 0.2336, 0.9201], ["Sc", "4e", 0.1716, 0.5882, 0.0486], ["P", "4e", 0.0842, 0.0584, 0.3644], ["P", "4e", 0.2584, 0.6068, 0.5131], ["P", "4e", 0.3805, 0.0766, 0.6636]], "relaxed_in": "r²SCAN+rVV10", "starting_structure": "a calculated one from the Alexandria database"}, "values": {"host_band_gap_eV": 2.35, "stable_charges": null, "transition_levels": [{"charges": "+1/0", "above_valence_band_eV": null, "below_conduction_band_eV": null}], "formation_energy_with_fermi_level_at_valence_band_top_eV": {"+1": -0.84, "0": null}, "formation_energy_with_fermi_level_in_mid_gap_eV": 0.33, "growth_for_these_energies": {"favours_the_defect": "most", "chemical_potentials_from_elements_at_0_K_eV": {"La": -1.32, "Sr": -0.41}, "in_equilibrium_with": ["the phases into which the crystal would decompose, in its place", "solid Sr₃P₂ from the Materials Project", "solid Sr₅P₃ (structure by analogy)", "solid Sr₃LaP₃ from our own calculations"]}, "unpaired_electrons": {"+1": 0, "0": 1}}, "ground_state": {"method": "r²SCAN+rVV10", "program": "our DFT code", "energy_above_hull_meV_per_atom": 33, "magnetic_order": "none"}, "notes_on_the_results": {"notes": ["Charges from +1 to −1 were calculated, in a supercell of 56 atoms whose images lie 11.6 Å apart. There, at one mean-value k-point, away from Γ, VASP relaxed twelve defect structures with PBEsol, and then, with r²SCAN+rVV10, the best at each charge that the defect held. A relaxation stops, often at its first step in the second functional, once it is predicted to gain under 4 meV more in the first or 8 meV in the second, and that gain is counted. One that runs out of steps may have up to 50 meV left. The size correction (after Kumagai and Oba) uses a static permittivity of 13.9 to 14.9 by axis. Of three sites it is on the one that is lowest at a charge of +1, by 0.03 and 0.06 eV in PBEsol. Its other charges were started only there, and on another site its levels may differ.", "Aligned by the mean electrostatic potential, HSE06's valence-band top lies 0.25 eV below r²SCAN+rVV10's, and its conduction-band bottom 0.22 eV above r²SCAN+rVV10's, whose gap is 1.89 eV with the supercell's settings. Unless it is said below, a deep level stays put while those edges move, so its depth changes by that edge's shift.", "It isn't known whether the defect can turn negative.", "At a charge of +1, it has 6 P at 3.01 to 3.35 Å, 1 Sr at 3.79 Å and 1 Sc at 3.83 Å, where Sr had 6 P at 3.14 to 3.47 Å, 1 Sr at 3.78 Å and 1 Sc at 3.81 Å. At a charge of 0 the defect has the localised electron. 31% of its orbital is on one Sc, with 26% on another Sc and 14% on one La nearby. The first Sc's 4 bonds to P, of 2.50 to 2.58 Å, lengthen by 0.02 Å.", "These energies put the crystal 13 meV per atom above its competing phases of other formulas, which is within the functional's error, so it is taken as level with them, which narrows the chemical potentials' range or fixes them.", "Where a closed shell's last filled and first empty orbitals lay close in energy and were at least partly localised, our DFT code relaxed it in r²SCAN+rVV10 both without spin and as a triplet. For the charge of −1, where they lay 0.03 eV apart, the triplet puts an electron into the conduction band, and so isn't counted as a state of the defect; its total energy is 0.07 eV lower than the closed shell's. With the true, wider gap the defect might hold such a triplet, so the spin at −1 is unsure in r²SCAN+rVV10. No state with opposed spins and no net moment was sought.", "For the charge of −1 the higher spin is passed over only for how its spread carriers are counted. With the true, wider gap the defect might hold them otherwise than in r²SCAN+rVV10, and that spin might then be the lower. So the energy at a charge of −1 turns on that, and isn't settled. That leaves the list of stable charges unsettled.", "The following capture's numbers are only for information, and aren't settled, since the energy of one of its two charges isn't. At a charge of 0 the defect can capture a hole from the valence-band top, which frees 1.96 eV. The atoms then move, by 1.7 amu^½ Å in mass-weighted distance, and give 0.22 eV to phonons, so the emission peaks at 1.75 eV. Of that relaxation, 0.13 eV is the correction for the cell's size, mostly for the ions' polarisation beyond it. The motion and its forces are only those within the cell. By the forces that set off that motion, the phonons' mean energy is 29 meV, and so the Huang–Rhys factor is 7.6. That makes the band 0.18 eV wide at half its height in the cold, and 0.26 eV at 300 K. The two states' parabolas cross 3.5 eV up, which is the classical barrier to capture without light. Any error in HSE06's gap passes into these energies.", "Where La has a partly filled d or f shell, its levels are less sure, since r²SCAN misplaces such a shell. At a charge of −1 the extra electrons spread widely from each of the search's usual starting structures that settled in PBEsol, whose conduction band lies too low. So four distorted starting structures were relaxed again at a k-point where that band lies 0.10 eV higher. None gave a settled structure with those electrons localised in the gap. A DX centre isn't ruled out.", "This method gives each carrier all of its band edge's move from r²SCAN to HSE06, or none of it, though a carrier may really take a part. Carriers in a wide orbital are given all of it, which raises the calculated state by 0.4 eV at a charge of −1, and may be too much. So the energy at a charge of −1 turns on that, and isn't settled.", "At a charge of 0 the electron is loosely trapped. In our tests such ones came out up to 1.1 eV deeper than in HSE06, so that charge's energy and levels aren't settled.", "These numbers aren't settled, and are only for information. The charges that came out stable are +1 and 0. With the Fermi level at the valence-band top, the formation energy came out at 1.12 eV at a charge of 0 and 3.86 eV at −1. A localised carrier's energy is from an orbital of the distorted cell without it, and moves with its band edge from r²SCAN to HSE06. Counted from the valence-band top, the runs put the level (+1/0) at 1.96 eV.", "With the Fermi level less than 0.84 eV above the valence-band top its energy is below zero, so it would form until it had pushed the Fermi level back.", "The remaining notes are on the crystal's structure and ground state.", "The crystal lies 33 meV per atom above another structure of this formula, one built by analogy with a form of Sr₃InP₃, in space group Pnma."], "on_the_method": {"known_error": "Twenty donors' levels were 0.15 eV from measured ones on average, but the seven deeper than 0.1 eV were 0.4 off and the worst 1.4; formation energies were 0.5 eV off for Schottky and Frenkel pairs, nearly all in halides, and a like calculation of neutral oxygen vacancies was 0.8 eV off."}}, "run_times": {"this_property": ["Our DFT code, r²SCAN single point (28 atoms, 18 k-points): 25 s on 4 vCPUs (Intel Xeon).", "Our DFT code, r²SCAN single point (28 atoms, 48 k-points): 15 s on 16 vCPUs (AMD EPYC).", "Our DFT code, r²SCAN single point with band energies, 4 runs (28 atoms): from 14 s (18 k-points, bands at 24 k-points) to 28 s (18 k-points, bands at 58 k-points) on 16 vCPUs, summing to 77 s.", "Our DFT code, HSE06 single point with band energies (28 atoms, 12 k-points, bands at 3 k-points): 4.4 min on 32 vCPUs (Intel Xeon).", "Our DFT code, r²SCAN DFPT Γ-point phonons, permittivity and Born charges with their ground state (28 atoms, 18 k-points, further k-points of its own for the field's response): 5.0 min on 16 vCPUs (Intel Xeon).", "pydefect, finite-size charge corrections, 19 runs: 2 to 5 s each on 4 vCPUs, summing to 54 s.", "Our DFT code, r²SCAN+rVV10 relaxation of a supercell's atoms, to compare its spins, 2 runs (56 atoms, 1 k-point): 94 s (spin-polarised, 3 steps) and 1.8 min (2 steps) on 4 vCPUs (Intel Xeon).", "Its runs, timed or not, include those on the perfect crystal, and any on an element, but not those behind its hull of competing phases."]}}